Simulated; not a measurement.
{"formula": "BaGe(PO4)2", "space_group": "C2/m", "property": "point defect", "of": {"defect": "Cl on O's site", "site": ["O", "4i", 0.3174, 0, 0.8794]}, "method": {"name": "DD-RSH-CAM supercell at one k-point, with the atoms held where r²SCAN left them after a search in PBEsol, and corrected for its size", "program": "VASP 6.6.1, with our DFT code for the band gap and the permittivities, and pydefect 0.10.1 for the correction", "known_error": "Seventeen donors' levels were 0.19 eV from measured ones on average, but the six deeper than 0.1 eV were 0.4 off and the worst 1.7."}, "notes": ["Only the nearest neighbours are listed, so longer bonds may be left out.", "In our tests on nine oxides of Zn, Cd or main-group metals, DD-RSH-CAM's gap was always wider than the measured one, by 0.7 eV on average. So this gap may be too wide, and levels may lie nearer one edge or both than is given.", "The remaining notes are on the crystal's structure and ground state.", "The gap in r²SCAN is typically 20 to 30% too narrow, by our tests."], "caution": "Some of these results are doubtful; see the notes after them.", "structure": {"cell": {"a": 7.978, "b": 5.091, "c": 7.735, "beta": 95.07}, "sites": [["Ba", "2a", 0, 0, 0], ["Ge", "2c", 0, 0, 0.5], ["P", "4i", 0.3694, 0, 0.696], ["O", "4i", 0.2291, 0, 0.5493], ["O", "4i", 0.3174, 0, 0.8794], ["O", "8j", 0.0189, 0.253, 0.3244]], "relaxed_in": "r²SCAN", "starting_structure": "a measured one from the Crystallography Open Database"}, "values": {"host_band_gap_eV": 9.09, "stable_charges": [1, -1], "transition_levels": [{"charges": "+1/-1", "above_valence_band_eV": 6.09, "below_conduction_band_eV": 3.0}]}, "ground_state": {"method": "r²SCAN", "program": "our DFT code", "energy_above_hull_meV_per_atom": 0, "magnetic_order": "none"}, "notes_on_the_results": {"notes": ["Charges from +1 to −1 were calculated, in a supercell of 96 atoms whose images lie 10.6 Å apart. There, at one mean-value k-point, away from Γ, VASP relaxed 13 defect structures with PBEsol, and then, with r²SCAN, the best at each charge that the defect held. A relaxation stops, often at its first step in the second functional, once it is predicted to gain under 4 meV more in the first or 8 meV in the second, and that gain is counted. One that runs out of steps may have up to 50 meV left. The size correction (after Kumagai and Oba) uses a static permittivity of 7.1 to 10.5 by axis. Of three sites it is on the one that is lowest at a charge of +1, by 0.91 and 1.40 eV in PBEsol. Its other charges were started only there, and on another site its levels may differ.", "VASP then ran DD-RSH-CAM on three of the defect's structures and on the perfect cell, with the atoms held. Those are the states that were stable in r²SCAN or might become so, and the hybrid hasn't tested any other charge. The valence-band top is the perfect cell's highest level, moved by r²SCAN's step from its k-point to the true top, and the gap of 9.1 eV is DD-RSH-CAM's by our DFT code. DD-RSH-CAM's share of exact exchange falls from 100% at short range to 35% at long range, which is the inverse of the crystal's electronic permittivity, and is half way between at 0.3 Å.", "As the Fermi level rises through the gap, the defect's charge goes from +1 to −1. (+1/−1) lies 6.09 eV above the valence-band top and 3.00 eV below the conduction-band bottom. It takes more than one electron at once (negative U), and there the charge 0 lies 0.37 eV higher.", "Counting from the valence-band top, the study from r²SCAN's energies, in HSE06's gap of 6.5 eV, has (+1/−1) at 4.28 eV. That puts (+1/−1) 2.26 eV below HSE06's conduction-band bottom.", "At a charge of +1, it has 1 P at 2.07 Å and 1 Ba at 3.01 Å, where O had 1 P at 1.51 Å and 1 Ba at 2.77 Å, and lies 0.4 Å off the site. At a charge of −1, it has 7 O at 2.80 to 3.25 Å, 3 Ba at 2.84 to 3.07 Å and 2 P at 3.03 to 3.13 Å, where O had 1 P at 1.51 Å and 3 Ba at 2.77 to 3.04 Å, and lies 1.6 Å off the site.", "At a charge of 0, DD-RSH-CAM leaves a force of 1.3 eV/Å, net of any in the perfect cell, on an atom of a localised state that misses being stable by 0.37 eV, so that state might gain up to some tenths of an eV by relaxing."]}, "run_times": {"this_property": ["Our DFT code, r²SCAN DFPT permittivity and Born charges with their ground state (12 atoms, 64 k-points, further k-points of its own for the field's response): 10 s on 16 vCPUs (AMD EPYC).", "Our DFT code, RPA@r²SCAN dielectric matrix at one q-point with its ground state (12 atoms, 3 k-points, 653 empty bands, 150 eV screening cutoff): 10 s on 16 vCPUs (AMD EPYC).", "Our DFT code, DD-RSH-CAM single point (12 atoms, 36 k-points): 26 s on 16 vCPUs (AMD EPYC).", "Our DFT code, DD-RSH-CAM's screened stand-in single point with band energies (12 atoms, 36 k-points, bands at 2 k-points): 43 s on 16 vCPUs (AMD EPYC).", "Our DFT code, r²SCAN single point (12 atoms, 64 k-points): 8 s on 4 vCPUs (AMD EPYC).", "Our DFT code, HSE06 single point with band energies (12 atoms, 36 k-points, bands at 2 k-points): 40 s on 16 vCPUs (AMD EPYC).", "Our DFT code, r²SCAN single point with band energies (12 atoms, 147 k-points, bands at 4 k-points): 11 s on 4 vCPUs (AMD EPYC).", "Our DFT code, r²SCAN DFPT Γ-point phonons, permittivity and Born charges with their ground state (12 atoms, 64 k-points, further k-points of its own for the field's response): 19 s on 16 vCPUs (AMD EPYC).", "pydefect, finite-size charge corrections, 14 runs: 2 to 4 s each on 4 vCPUs, summing to 36 s.", "Its runs, timed or not, include those on the perfect crystal, and the semilocal search for the defect's structures."]}}